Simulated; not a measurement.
{"property": "capture of carriers at a defect's level", "host": "Hf₀.₅Zr₀.₅O₂ in hafnia's polar orthorhombic form, with Hf and Zr in alternate (001) planes", "formula": "HfZrO4", "space_group": "Pc", "defect": "Y on a site of Hf next to a vacancy of O", "symbol": "Y_Hf–v_O", "level": "(0/-1)", "lies_on": "site 2 of O's 4 kinds (2 Hf and 1 Zr at a mean 2.11 Å in the crystal)", "method": "Every value is calculated by DFT, and not measured, in our plane-wave PAW DFT code. Each is under its method's name: the screened hybrid HSE06; DD-r²SCAN, which is r²SCAN with a share of 1/ε∞ = 0.205 of unscreened exact exchange; the middle-range hybrid HISS; or plain r²SCAN, whose gap is too narrow. The cell has 144 sites, on r²SCAN's lattice, with one mean-value k-point and smooth cutoffs centred on 510 eV (HSE06 and HISS) and 540 eV (DD-r²SCAN and r²SCAN). Each charge's start came from a search of many sites, shapes and spins in r²SCAN and HSE06, on an earlier build. HSE06 relaxed those starts. To find two states that a downhill path joins, one charge's structure is then given the other charge and relaxed. Each method relaxed both states at those spins, and followed each along the line through the minima, with closed shells kept unpolarised. Lower electronic states were searched for at both minima's structures, and not at the other points. The points take a looser SCF tolerance than the default, which moved a test's energy by under 0.2 meV. Where the carrier leaves its orbital on the defect, the difference of the two curves is extended as a straight line. Levels have Kumagai and Oba's correction (Phys. Rev. B 89, 195205), and count from that method's own band edges. The ions beyond the cell are added, as a second vibration that a point charge displaces, to the relaxation energies, Huang–Rhys factors, light, barriers and cross-sections. Cross-sections follow Alkauskas, Yan and Van de Walle (Phys. Rev. B 90, 075202), on each method's anharmonic curves. All take HSE06's electron–phonon coupling with the bands within 26 meV of the edge, uncorrected for the cell's charge, and a point charge's Sommerfeld factor at HSE06's harmonic mean mass. That analysis is by our own code. There is no spin–orbit coupling, dispersion term, vibrational entropy or narrowing of the gap by vibrations.", "lab_check": {"result": "This kind missed most of the marks that were set before it was compared with measurements. Only its levels passed. The figures are HSE06's, mostly for Si, Ge and GaN, and no gate oxide or silicon nitride was checked.", "levels": "Passed in HSE06 and DD-r²SCAN, and missed in the other two. 55 of 57 were found, and missed by 0.13 eV on average (10% of the gap), and by up to 0.67. DD-r²SCAN's missed by 0.13, HISS's by 0.18 and r²SCAN's by 0.28. Differences within a host missed by 0.14 eV, which is 90% of their mean size, though those over 0.2 eV had the right sign in 93% of pairs. The only three in oxides (Ga₂O₃ and ZnO) were all about 0.4 eV too shallow (34 to 71% of their depth). HSE06's gaps of GaN and AlN are 8% too narrow, and the other hybrids' 5 to 16% too wide. Oxides' gaps may be further off.", "relaxation_energies": "Missed. 20 were too large by 0.17 eV on average (53% of the measured mean), as an offset and not a factor, and the other hybrids' were larger still. In GaN about 0.07 eV of that comes from how the measured ones are defined. Changes within a host were good to 28%, and those over 0.1 eV had the right sign in 96% of pairs. Ten phonon energies were 37% too low, largely as they leave out the ions beyond the cell.", "light": "Missed. All 16 energies were too low, by 0.45 eV on average (17%; DD-r²SCAN's missed by 12% and HISS's by 11%) and by up to 1.3 in ZnO, though changes over 0.2 eV within a host all had the right sign. Ten widths in GaN were within 11% on average, but their order was unreliable.", "cross_sections": "Missed badly. 30 of 44 got a value. The 16 that release under three times their relaxation energy were off by a median factor of 10, and by up to 10⁵. The other 14 were off by a median factor of about 6,000, and by up to 10¹⁰ or more, nearly all too low, as were all 7 at attractive centres.", "barriers": "Missed. The cross-sections' own had a value for only 11, which missed by 0.02 eV on average, or as much as their size. Of the 16 classical barriers on the curves, 8 were under 0.1 eV, and the rest were 0.12 to 2.3 eV. So a high barrier or a small cross-section here doesn't show that the real capture is slow."}, "known_error": "A random sample, of 69 levels of 25 defects, was repeated in HSE06 in a cell about twice as large, at one k-point. In gaps over 2 eV the levels moved by 0.3% of the gap on average, the relaxation energies by 1.5% of their mean and the barriers by 5% of theirs. In narrower gaps those were 1.3%, 7% and 27%, the last mostly in a few cases. Cross-sections typically moved under twofold, but at worst by over 10⁵ (in Ge). By the later, fuller set of those repeats, about one in nine distances between the minima, and one in seven Huang–Rhys factors, moved by 10% or more. Searching 26 crossings in all coordinates changed their barriers by about 20% of their mean, and lowered 5 by over 0.1 eV. In a small cell, VASP's HSE06 repeated 172 sums of the two relaxation energies to 0.3% of their mean in the wider gaps, and to 0.5% in the narrower. In one more it ended in another electronic state, and was 55% higher. A barrier that rests on an extended curve is rough. Searching 61 defects again, with three times the random moves, found a lower state at 7 of their 183 stable charges (4%).", "definitions": "Q is the mass-weighted distance along the straight line from the higher charge's minimum (x = 0) to the lower's (x = 1). A charge's relaxation energy is its energy at the other's structure above its own minimum. Its phonon energy is from the cell's curvature along Q about that minimum, and its Huang–Rhys factor counts the phonons in its relaxation. A barrier on the curves is the least classical energy at which the two states meet, with the carrier at its band's edge. Tunnelling or a crossing off the line can make a real activation energy far lower, and a repulsive centre's field adds to it. Marcus's is (released − λ)²/4λ, for the mean relaxation energy λ, where the two are within twofold. A capture is inverted if it releases more than the final charge's relaxation energy. Light's energies are vertical ones, between the level and that band's edge. They're given where they lie in the gap and both charges keep the carrier on the defect, and don't show that it glows. A width is at half height, for a Gaussian. It takes one vibration along the line for all those in the cell, and so is narrower than they would give wherever soft and stiff ones both take part. A cross-section is for direct capture by many phonons alone, into one final structure, and is the coefficient over √(3kT/m), with the density-of-states mass. It leaves out capture through excited or hydrogen-like states, other vibrations, Auger capture and light, so a real one can be far larger. The carrier is taken to be in its band, though many oxides trap holes by themselves. A host's atom between the sites, with an empty site beside it, has sometimes just swung aside by about 1 Å, with its bonds whole. A small v is a vacancy.", "notes_with_values_in_HSE06_unless_they_name_another_method": ["In this host HSE06 traps a hole with no defect, about 0.35 eV from its band's edge. So a defect binds one only by as much as its level is deeper than that.", "Some of these results are doubtful; see the notes after them."], "band_gap_eV": {"HSE06": 5.62, "DD-r²SCAN": 6.33, "HISS": 6.49, "r²SCAN": 4.47}, "level_above_valence_band_eV": {"HSE06": 4.41, "DD-r²SCAN": 4.84, "HISS": 5.09, "r²SCAN": 3.63}, "distance_between_the_minima_u½Å": {"HSE06": 2.31, "DD-r²SCAN": 2.31, "HISS": 2.36, "r²SCAN": 2.16}, "longest_move_of_an_atom_Å": {"HSE06": 0.11, "DD-r²SCAN": 0.11, "HISS": 0.12, "r²SCAN": 0.1}, "part_of_each_relaxation_energy_from_ions_beyond_the_cell_eV": 0.29, "states": [{"charge": 0, "net_spin_μB": 1, "structure_in_HSE06": "One Y lies on a 7-fold site of Hf, with 7 O at 2.21 to 3.01 Å. A 3-fold site of O is empty, 2.00 Å from the Y.", "relaxation_energy_eV": {"HSE06": 0.91, "DD-r²SCAN": 0.92, "HISS": 0.98, "r²SCAN": 0.81}, "phonon_energy_meV": {"HSE06": 31, "DD-r²SCAN": 32, "HISS": 32, "r²SCAN": 31}, "Huang_Rhys_factor": {"HSE06": 23.0, "DD-r²SCAN": 24.0, "HISS": 25.0, "r²SCAN": 21.0}}, {"charge": -1, "net_spin_μB": 0, "structure_in_HSE06": "One Y lies on a 7-fold site of Hf, with 7 O at 2.23 to 3.07 Å. A 3-fold site of O is empty, 1.93 Å from the Y.", "relaxation_energy_eV": {"HSE06": 0.84, "DD-r²SCAN": 0.86, "HISS": 0.92, "r²SCAN": 0.74}, "phonon_energy_meV": {"HSE06": 30, "DD-r²SCAN": 31, "HISS": 31, "r²SCAN": 30}, "Huang_Rhys_factor": {"HSE06": 22.0, "DD-r²SCAN": 22.0, "HISS": 24.0, "r²SCAN": 19.0}}], "electron_capture": {"reaction": "Y_Hf–v_O(0) + e⁻ → Y_Hf–v_O(-1)", "centre": "neutral", "energy_released_eV": {"HSE06": 1.21, "DD-r²SCAN": 1.49, "HISS": 1.41, "r²SCAN": 0.83}, "barrier_on_the_curves_eV": {"HSE06": 0.05, "HISS": 0.08, "r²SCAN": 0.0}, "Marcus's_barrier_eV": {"HSE06": 0.03, "DD-r²SCAN": 0.1, "HISS": 0.05, "r²SCAN": 0.0}, "emitted_light_eV": {"HSE06": 0.37, "DD-r²SCAN": 0.63, "HISS": 0.49, "r²SCAN": 0.09}, "its_width_at_0_K_eV": {"DD-r²SCAN": 0.47}, "absorbed_light_that_frees_the_carrier_eV": {"HSE06": 2.12, "DD-r²SCAN": 2.42, "HISS": 2.39, "r²SCAN": 1.65}, "direct_multiphonon_cross_section_at_300_K_cm²": {"HSE06": 4.9e-15, "DD-r²SCAN": 7.1e-16, "HISS": 2.6e-15, "r²SCAN": 1.3e-14}, "its_range_among_the_hybrids_in_decades": 0.8, "in_HSE06": {"coupling_eV_per_u½Å": 0.029, "coupling_taken_at": "Y_Hf–v_O(-1)", "Sommerfeld_factor_at_300_K": 1.0, "coefficient_at_300_K_cm³_per_s": 4.3e-08, "cross_section_cm²": {"150 K": 5.4e-15, "450 K": 4.9e-15}, "its_activation_energy_near_300_K_eV": 0.0}}, "hole_capture": {"reaction": "Y_Hf–v_O(-1) + h⁺ → Y_Hf–v_O(0)", "centre": "attractive", "energy_released_eV": {"HSE06": 4.41, "DD-r²SCAN": 4.84, "HISS": 5.09, "r²SCAN": 3.63}, "barrier_on_the_curves_eV": {"HSE06": "over 2.5", "DD-r²SCAN": "over 2.5", "HISS": "over 2.5"}, "Marcus's_barrier_eV": {"HSE06": "over 2.5", "DD-r²SCAN": "over 2.5", "HISS": "over 2.5", "r²SCAN": "over 2.5"}, "emitted_light_eV": {"HSE06": 3.5, "DD-r²SCAN": 3.92, "HISS": 4.11, "r²SCAN": 2.82}, "its_width_at_0_K_eV": {"HSE06": 0.49, "DD-r²SCAN": 0.5, "HISS": 0.51, "r²SCAN": 0.47}, "absorbed_light_that_frees_the_carrier_eV": {"HSE06": 5.25, "DD-r²SCAN": 5.7, "HISS": 6.01, "r²SCAN": 4.38}, "doubts_on_the_cross_section": "In HSE06 the capture releases over three times its relaxation energy, where one vibration gives far too little, and other routes usually take over. The coupling along the line is very weak, as it is where symmetry forbids it, so other vibrations, or a band just past the edge, may carry the capture. An attractive centre often captures much faster through its hydrogen-like states.", "direct_multiphonon_cross_section_at_300_K_cm²": {"HSE06": "under 1e-24", "DD-r²SCAN": "under 1e-24", "HISS": "under 1e-24", "r²SCAN": "under 1e-24"}, "in_HSE06": {"coupling_eV_per_u½Å": 0.0011, "coupling_taken_at": "Y_Hf–v_O(0)", "Sommerfeld_factor_at_300_K": 9.0}}, "agreement_between_methods": {"the_level_lies": {"in the gap's upper half": "HSE06, DD-r²SCAN, HISS and r²SCAN"}, "the_lower_barrier_on_the_curves_is": {"the electron's": "HSE06, DD-r²SCAN, HISS and r²SCAN"}, "the_electron's_capture_is": {"inverted": "HSE06, DD-r²SCAN, HISS and r²SCAN"}, "the_hole's_capture_is": {"inverted": "HSE06, DD-r²SCAN, HISS and r²SCAN"}, "range_of_λ_among_the_hybrids_as_percent_of_its_mean": 8}, "atoms_in_HSE06": {"orbital_that_takes_the_carrier": "By Löwdin's projections at x = 0.5 and one k-point, which can make like atoms differ, it has 30% on Zr1 (mostly d), 20% on Hf1 (mostly d) and 20% on Y1 (mostly d), and 3% on the half of the atoms that is furthest from the defect.", "bonds_and_near_distances_that_change_most_Å_from_0_to_-1": ["Zr1–Hf1 3.603 → 3.414", "Zr1–Y1 3.803 → 3.647", "Hf1–Y1 3.821 → 3.671", "O12–Zr1 2.197 → 2.330", "Hf1–O11 2.039 → 2.123", "O5–Y1 2.309 → 2.380", "Hf2–O7 2.338 → 2.282", "O8–Y1 3.015 → 3.071", "Zr1–O10 2.104 → 2.158"], "shortest_distances_between_a_vacancy's_neighbours_Å": ["Zr–Hf 3.60 → 3.41 (3.43 in the perfect crystal)", "Zr–Y 3.80 → 3.65 (3.72 in the perfect crystal)", "Hf–Y 3.82 → 3.67 (3.77 in the perfect crystal)"], "columns": "atom | place at x = 0, in Å from the defect's middle | move to x = 1, in Å | moments at x = 0 and 1, in μB | Bader charges likewise", "nearest_atoms": ["Y1 | 0.42 -0.83 0.37 | -0.03 0.05 -0.03 | 0.20 0.00 | 2.17 2.14", "O1 | -0.98 -1.94 1.67 | -0.01 0.02 -0.01 | 0.00 0.00 | -1.38 -1.39", "O2 | 2.19 0.25 -0.47 | 0.03 -0.01 0.00 | 0.02 0.00 | -1.40 -1.39", "O3 | 1.05 0.19 2.27 | -0.01 -0.01 0.01 | 0.00 0.00 | -1.37 -1.37", "Hf1 | -2.26 1.90 0.38 | 0.09 -0.04 -0.04 | 0.18 0.00 | 2.63 2.37", "Zr1 | 0.17 1.88 -2.28 | -0.06 -0.05 0.08 | 0.29 0.00 | 2.34 2.09", "O4 | 1.58 -2.27 -0.96 | -0.01 0.01 -0.01 | 0.00 0.00 | -1.40 -1.40", "O5 | 1.74 -2.23 1.65 | 0.00 0.00 0.00 | 0.01 0.00 | -1.38 -1.38", "O6 | -1.16 -1.89 -0.95 | -0.01 -0.04 0.00 | 0.01 0.00 | -1.40 -1.40", "O7 | -1.13 3.07 -0.93 | 0.00 0.11 0.00 | 0.04 0.00 | -1.43 -1.42", "O8 | -1.55 0.76 2.01 | -0.05 0.03 0.07 | 0.02 0.00 | -1.41 -1.40", "O9 | -2.98 0.17 -0.40 | -0.04 -0.01 0.03 | 0.02 0.00 | -1.40 -1.40", "Hf2 | 0.47 4.19 0.35 | 0.00 -0.01 -0.01 | 0.01 0.00 | 2.78 2.77", "O10 | -0.91 3.23 -3.49 | -0.01 -0.01 0.00 | 0.01 0.00 | -1.38 -1.39", "O11 | -3.55 2.85 1.63 | 0.01 -0.01 -0.01 | 0.01 0.00 | -1.37 -1.38", "O12 | 1.74 2.84 -3.49 | 0.02 0.02 -0.01 | 0.01 0.00 | -1.39 -1.39"]}, "curves_in_HSE06": {"columns": "x | Q in u½Å | the cell's energy in eV above its own minimum, of Y_Hf–v_O(0) | of Y_Hf–v_O(-1). Brackets mark a point that the curve leaves out, as one charge's electrons are changing their state there or before it, and a dash one that wasn't obtained.", "points": ["-2.04 | -4.71 | 2.461 | –", "-1.49 | -3.44 | 1.396 | (2.835)", "-0.98 | -2.26 | 0.601 | (1.975)", "-0.47 | -1.09 | 0.141 | 1.164", "0.00 | 0.00 | 0.000 | 0.556", "0.25 | 0.58 | 0.039 | 0.317", "0.50 | 1.16 | 0.155 | 0.143", "0.75 | 1.73 | 0.349 | 0.036", "1.00 | 2.31 | 0.620 | 0.000", "1.49 | 3.45 | 1.381 | 0.145", "2.00 | 4.62 | 2.474 | 0.607", "2.51 | 5.79 | 3.888 | 1.407", "3.03 | 7.01 | 5.688 | 2.607"]}, "host_crystal": {"primitive_cell_Å": ["0.0000 5.0511 0.0000", "-0.0077 0.0000 5.0781", "5.2654 0.0000 -0.0080"], "supercell_matrix": [[-2, 1, -1], [1, -2, -1], [-1, -2, 1]], "nearest_image_Å": 12.5, "means_over_directions_in_r²SCAN": {"optical_permittivity": 4.88, "static_permittivity": 23.6, "mean_longitudinal_optical_phonon_meV": 83}, "masses_of_one_band_and_valley_in_HSE06": {"electron": {"density_of_states": 1.8, "harmonic_mean": 1.8}, "hole": {"density_of_states": 2.5, "harmonic_mean": 1.7}}}, "notes_on_the_results": {"notes_with_values_in_HSE06_unless_they_name_another_method": ["This Y_Hf–v_O(-1) lies 0.08 eV above the lowest that was found at that charge, which lies on site 4 of O's 4 kinds (2 Hf and 2 Zr at a mean 2.19 Å in the crystal). The level between the two charges' lowest states, which needs a change of site, is at 4.33 eV from the valence band's edge."]}, "run_times": ["HSE06 relaxation and search for lower electronic states in our DFT code, 4 runs (143 atoms): 31 to 38 s each on one H100.", "HSE06 in our DFT code: both charges' relaxations, the points of both curves, and the searches for lower electronic states (143 atoms): 259 s on one H100.", "HSE06 relaxation of the perfect supercell, and band edges in the primitive cell, in our DFT code (144 atoms): 24 s on one H200.", "HSE06 electron–phonon couplings with the band edges in our DFT code (143 atoms): 138 s on one H100.", "DD-r²SCAN in our DFT code: both charges' relaxations, the points of both curves, and the searches for lower electronic states (143 atoms): 266 s on one H100.", "DD-r²SCAN relaxation of the perfect supercell, and band edges in the primitive cell, in our DFT code (144 atoms): 24 s on one H200.", "HISS in our DFT code: both charges' relaxations, the points of both curves, and the searches for lower electronic states (143 atoms): 288 s on one H100.", "HISS relaxation of the perfect supercell, and band edges in the primitive cell, in our DFT code (144 atoms): 34 s on one H200.", "r²SCAN in our DFT code: both charges' relaxations, the points of both curves, and the searches for lower electronic states (143 atoms): 1,244 s on 32 vCPUs (AMD EPYC 9755).", "r²SCAN relaxation of the perfect supercell, and band edges in the primitive cell, in our DFT code (144 atoms): 17 s on 32 vCPUs (AMD EPYC)."]}